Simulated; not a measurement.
{"formula": "YAuTe2", "space_group": "Ima2", "property": "effective masses", "method": {"name": "r²SCAN+rVV10 without spin–orbit coupling or phonons, as the bare bands' conductivity masses, averaged over each edge's carriers at 300 K", "program": "The DFT code and BoltzTraP2 26.3.1", "known_error": "In our tests against HSE06 with spin–orbit coupling, r²SCAN's mean masses were 8% off for the electrons of 12 semiconductors and 13% off for the holes of nine, which were mostly too light."}, "notes": ["A carrier's mass is the harmonic mean over directions.", "The distance to the next band is the least at one k-point, among the states within 0.1 eV of the edge.", "Spin–orbit coupling on its heavy atoms can change the masses markedly.", "Coordinates of k are in the reciprocal axes of the conventional cell.", "The remaining notes are on the crystal's structure and ground state.", "The ground state's two gaps alone don't show whether spin–orbit coupling has inverted the bands.", "Without spin–orbit coupling, a narrow gap in r²SCAN+rVV10 of a compound of Sb, Te, Hg or Tl can be too wide as well as too narrow.", "With spin–orbit coupling a gap in r²SCAN+rVV10 is usually too narrow, unless the bands are inverted, so it needn't be nearer the real one than the gap without."], "values": {"electron_mass_mₑ": 0.16, "electron_masses_by_direction_mₑ": {"along a": 0.081, "along b": 0.17, "along c": 1.6}, "electron_density_of_states_mass_mₑ": 0.79, "effective_density_of_conduction_states_at_300_K_per_cm3": 1.8e+19, "conduction_bottom_at": "near k = (0.56, 0.47, 0)", "distance_to_the_next_conduction_band_eV": 0.07, "hole_mass_mₑ": 0.37, "hole_masses_by_direction_mₑ": {"along a": 0.21, "along b": 0.35, "along c": 3.8}, "hole_density_of_states_mass_mₑ": 2.4, "effective_density_of_valence_states_at_300_K_per_cm3": 9.5e+19, "valence_top_at": "near k = (0.3, 0, 0.5)", "distance_to_the_next_valence_band_eV": 0.0}, "structure": {"cell": {"a": 8.139, "b": 4.108, "c": 13.119}, "sites": [["Y", "4b", 0.25, 0.0124, 0], ["Au", "4a", 0, 0, 0.1868], ["Te", "4a", 0, 0, 0.4119], ["Te", "4b", 0.25, 0.5642, 0.1835]], "relaxed_in": "r²SCAN+rVV10", "starting_structure": "a calculated one from the Alexandria database"}, "ground_state": {"method": "r²SCAN+rVV10", "program": "dft", "energy_above_hull_meV_per_atom": 32, "magnetic_order": "none"}, "notes_on_the_results": {"notes": ["The interpolation failed our checks on a uniform k-mesh of 288 points, so these masses are from one of 675, with any finer points near the band edges."]}, "run_times": {"this_property": ["r²SCAN+rVV10 single point with band energies, 3 runs (8 atoms, 128 k-points): from 13 s (bands at 2 k-points) to 27 s (bands at 54 k-points) on 4 vCPUs (AMD EPYC), summing to 53 s.", "r²SCAN+rVV10 single point with band energies, 11 runs (8 atoms, 128 k-points): from 15 s (bands at 249 k-points) to 33 s (bands at 747 k-points) on 16 vCPUs (AMD EPYC), summing to 4.3 min.", "BoltzTraP2, band interpolation and Boltzmann transport (8 atoms, 5 bands, 781 irreducible k-points): 41 s on 4 vCPUs (AMD EPYC).", "BoltzTraP2, band interpolation and Boltzmann transport (8 atoms, 5 bands, 2,282 irreducible k-points): 2.3 min on 32 vCPUs (Intel Xeon).", "Together these used 2.5 vCPU-hours."]}}